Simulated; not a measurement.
{"formula": "NdNi2Si2", "space_group": "I4/mmm", "property": "relaxed structure and formation energy", "method": {"name": "r²SCAN", "program": "our DFT code", "known_error": "On compounds of trivalent lanthanides with 4f in the core in our tests, it missed measured volumes by 1.5% and five formation enthalpies by 0.1 eV per atom on average. Its competing phases and elements may have used one too. Put on one zero, their energies agreed within 0.13 meV per atom in nine of ten, but about one magnetic run in fifty ended in another state."}, "notes": ["A learned potential took the relaxation's first steps, and DFT finished it. No distortion of lower symmetry was looked for, except any that an order of spins or orbitals brings, so the crystal may be unstable against one.", "The hull is built from a list of measured and predicted phases of these elements, in the same method. Most of those were relaxed by a learned potential and then loosely by DFT, which in a few left the potential's cell as it was.", "The states at the Fermi level are averaged over about 0.1 eV.", "The formation energy is relative to double hcp Nd, ferromagnetic fcc Ni and diamond Si.", "Nd is calculated as trivalent, with its 4f electrons held in the core, so their moment and levels are left out. Its PAW file is pslibrary's, regenerated with an added f projector that was set by agreement with VASP.", "Holding 4f in the core leaves false steps in formation energy from one lanthanide to the next. The energy above the hull mostly cancels these steps. A frozen 4f shell overstates the lanthanides' contraction. In our r²SCAN tests against measured cells, insulators' volumes were typically 2% too large with Pr or Nd and 1 to 2% too small with Dy to Tm, against 0.5% too large with Y, La or Lu."], "values": {"formation_energy_eV_per_atom": -0.823, "energy_above_hull_meV_per_atom": 0, "band_gap_eV": 0.0, "states_at_fermi_level_per_eV_per_atom": 0.61, "unenhanced_sommerfeld_coefficient_mJ_per_K2_per_mol_of_atoms": 1.44, "density_g_per_cm3": 6.76, "volume_Å3_per_atom": 15.61, "magnetic_order_without_4f_moments": "none", "dimensions_of_bonding": 3, "is_polar": false, "nearest_neighbours_Å": {"Ni–Si": 2.31, "Nd–Si": 3.12}, "neighbours": {"Nd": "8 Si at 3.12 Å and 8 Ni at 3.13 Å [2 more Si at 3.53 Å]", "Ni": "4 Si at 2.31 Å, 4 Ni at 2.85 Å and 4 Nd at 3.13 Å", "Si": "4 Ni at 2.31 Å, 1 Si at 2.53 Å and 4 Nd at 3.12 Å [1 more Nd at 3.53 Å]"}, "lowest_mixture_of_other_formulas": [{"formula": "NdNi5Si3", "space_group": "Cmcm", "share_of_atoms": 0.4, "formation_energy_eV_per_atom": -0.695, "structure_is_from": "Alexandria"}, {"formula": "NdNiSi2", "space_group": "Cmcm", "share_of_atoms": 0.356, "formation_energy_eV_per_atom": -0.852, "structure_is_from": "the Materials Project"}, {"formula": "Nd3Ni4Si4", "space_group": "Immm", "share_of_atoms": 0.244, "formation_energy_eV_per_atom": -0.786, "structure_is_by_analogy": true}], "energy_above_that_mixture_meV_per_atom": -50}, "measured": ["Measured at an unlisted temperature: a = 4.028 Å and c = 9.603 Å (Welter et al., Journal of Alloys and Compounds 329, 69, 2001; COD 1526937). The relaxed volume is 0.1% larger. In the measured cell, the relaxed fractional coordinates put every atom within 0.04 Å of its measured place.", "Measured: volume 15.47 Å³/atom (diffraction).", "Measured: volume 15.53 Å³/atom (diffraction)."], "structure": {"cell": {"a": 4.035, "c": 9.584}, "sites": [["Nd", "2a", 0, 0, 0], ["Ni", "4d", 0, 0.5, 0.25], ["Si", "4e", 0, 0, 0.368]], "relaxed_in": "r²SCAN", "before_relaxation": {"source": "a measured one from the Crystallography Open Database", "space_group": "I4/mmm", "cell": {"a": 4.028, "c": 9.603}, "sites": [["Nd", "2a", 0, 0, 0], ["Ni", "4d", 0, 0.5, 0.25], ["Si", "4e", 0, 0, 0.372]]}}, "notes_on_the_results": {"notes": ["Another structure of this formula, one built by analogy with a form of NdPt₂Si₂, in space group P4/nmm, lies 8 meV per atom above the crystal.", "The relaxed crystal is itself among the listed phases, one from the Materials Project, and the Materials Project or the COD lists a sample in its space group.", "No lower state came from starting with parallel or opposed spins. The first, coarse run had moments, which died in the relaxation."]}, "run_times": {"relaxation_and_ground_state": ["Our DFT code, r²SCAN single point, 13 runs: from 5 s (5 atoms, 392 k-points, light settings) to 16 s (10 atoms, 216 k-points, spin-polarised, light settings) on 4 vCPUs, summing to 2.0 min.", "Our DFT code, r²SCAN relaxation, 3 runs (5 atoms): from 12 s (1,152 k-points, 4 steps) to 15 s (512 k-points, spin-polarised, 5 steps) on 4 vCPUs (AMD EPYC), summing to 41 s.", "Our DFT code, r²SCAN single point with band energies (5 atoms, 576 k-points, bands at 284 k-points): 13 s on 4 vCPUs (AMD EPYC).", "Together these used 11 vCPU-minutes."]}}